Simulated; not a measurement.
{"formula": "CsIn2Br3", "space_group": "Pmc2_1", "property": "refractive index and optical absorption", "method": {"name": "r²SCAN+rVV10 by independent particles, moved to HSE06's gap, without excitons, local fields, phonons or spin–orbit coupling", "program": "dft", "known_error": "In our tests on 54 crystals with direct gaps over 1.2 eV, it missed the refractive index measured below the gap by 3% on average, while Abbe numbers were about a quarter too high, and absorption near the edge was often only half the measured."}, "notes": ["The onsets share the error of HSE06's gap. In our tests on 31 oxides and halides of Zn, Cd, Ga, In, Ge, Sn or Sb, HSE06's gap was nearly always narrower than the measured one, by 0.55 eV on average.", "Coordinates of k are in the reciprocal axes of the conventional cell.", "The remaining notes are on the crystal's structure and ground state.", "The gap of a halide in r²SCAN+rVV10 is typically 25 to 35% too narrow, by our tests."], "structure": {"cell": {"a": 4.408, "b": 11.27, "c": 8.726}, "sites": [["Cs", "2a", 0, 0.1142, 0], ["In", "2a", 0, 0.2809, 0.4684], ["In", "2b", 0.5, 0.4888, 0.3757], ["Br", "2a", 0, 0.4205, 0.1075], ["Br", "2b", 0.5, 0.1041, 0.3298], ["Br", "2b", 0.5, 0.2785, 0.7478]], "relaxed_in": "r²SCAN+rVV10", "starting_structure": "a calculated one from the Alexandria database"}, "values": {"refractive_index_at_long_wavelengths": 2.28, "electronic_permittivity": 5.19, "refractive_index_at_589_nm": 2.55, "refractive_index_at_589_nm_by_polarisation": {"along a": 2.74, "along b": 2.5, "along c": 2.41}, "birefringence_at_long_wavelengths": 0.16, "birefringence_at_589_nm": 0.329, "abbe_number": null, "onset_of_direct_absorption_at_1_per_μm_eV": 2.33, "onset_above_band_gap_eV": 0.39, "onset_of_direct_absorption_at_10_per_μm_eV": 2.84, "direct_absorption_at_589_nm_per_μm": 0, "efficiency_of_an_ideal_solar_cell_0.5_μm_thick_by_direct_absorption_percent": 12.5}, "ground_state": {"method": "r²SCAN+rVV10", "program": "dft", "energy_above_hull_meV_per_atom": 46, "magnetic_order": "none"}, "notes_on_the_results": {"notes": ["Every transition is moved up by 0.36 eV, which makes the least direct gap 2.27 eV, as in HSE06. The band gap in HSE06 is 1.94 eV, and without phonons nothing is absorbed between the two.", "The transition across r²SCAN+rVV10's least direct gap, at the zone-boundary point k = (0.5, 0.5, 0), is allowed: its Kane energy 2|p|²/m is 1.09 eV, as a mean over polarisations (3.3 along a, 0.00 along b and 0.00 along c).", "Some polarisation reaches 1 per μm at 2.28 eV, and at 2.61 eV all of them do, a spread of 0.32 eV. By axis, it is first reached at 2.28 eV along a, 2.61 eV along b and 2.59 eV along c.", "Up to 9 eV, the mean ε₂, smoothed by 0.1 eV, has peaks of 6.6 at 3.7 eV and 6.0 at 5.2 eV.", "The mean index rises by 0.3236 from 656 to 486 nm, for an Abbe number of 4.8, which doesn't count, since the crystal absorbs at or near those wavelengths.", "Sunlight (AM1.5G) offers 16.0 mA/cm² above the band gap of 1.94 eV, of which a film 500 nm thick on a mirror, with no reflection at its front, absorbs 8.4 by direct transitions. With only the radiative loss of a perfect absorber with that gap, a film's efficiency would be 12.5%. With so indirect a gap a real film also absorbs with a phonon's help, as silicon does, and could be far more efficient."]}, "run_times": {"this_property": ["HSE06 single point with band energies (12 atoms, 30 k-points, bands at 5 k-points): 24 s on 16 vCPUs (Intel Xeon Platinum 8488C).", "r²SCAN+rVV10 single point with independent-particle optics (12 atoms, 40 k-points, 20-point k-mesh for the optics, 130 bands, k·p interpolation between the k-points): 2.6 min on 4 vCPUs (Intel Xeon).", "r²SCAN+rVV10 single point with independent-particle optics (12 atoms, 40 k-points, 1 k-point for the optics, 25 empty bands): 74 s on 4 vCPUs (Intel Xeon).", "Together these used 22 vCPU-minutes."]}}